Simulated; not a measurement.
{"subject": "Zn₂SnO₄ with Cl on 6.25% of the O sites (3.1×10²¹ cm⁻³)", "series": ["Dopants on 6.25% of the O sites of Zn₂SnO₄ (3.1×10²¹ cm⁻³)", "Cl on O in Zn₂SnO₄"], "host": {"name": "Zn₂SnO₄", "space_group": "P4_122", "conventional_vectors_ang": {"a": [6.133, 0.0, 0.0], "b": [0.0, 6.133, 0.0], "c": [0.0, 0.0, 8.615]}, "about": "Its lattice was relaxed beforehand in our DFT code, with r²SCAN. It's an inverse spinel with its octahedral Zn and Sn ordered.", "conduction_edge_at": "Γ", "valence_edge_at": "0.56 of the way from Γ to Z"}, "cell": {"about": "One neutral dopant in a periodic cell with the undoped lattice, so the dopants form an ordered array, all of them substitutional, with no pairs, clusters or compensating defects. It doesn't show whether so much can be dissolved, or how much of it would be active in a real sample. In particular, one neutral dopant can't form a negative DX centre by taking another's electron.", "formula": "Zn8Sn4O15Cl", "nearest_dopants_apart_ang": 6.1, "vectors_ang": [[6.133, 0.0, 0.0], [0.0, 6.133, 0.0], [0.0, 0.0, 8.615]]}, "structure": {"method": "r²SCAN in VASP 6.6.1 (our patched build), on a k-mesh of 4×4×4, shifted off Γ, with our own optimiser. PBEsol first relaxed 12 starts with no symmetry in a cell of 56 atoms: the dopant on each of the 2 distinct sites, and on the best one or two, with its neighbours moved out or in, with a bond broken in either of two ways, and shaken. r²SCAN then relaxed the lowest few there, each with the symmetry that it nearly had, and the best once more with no symmetry and a bond stretched. The lowest, and up to three others that might be lower at this concentration, were then relaxed in this cell. A form with less symmetry is taken only if it's lower by about 0.03 eV. In r²SCAN, a dopant whose valence differs from the replaced atom's began with a moment, and unless one is given lost it, or was lower without it. A hybrid's own relaxation, which wasn't run, might trap a carrier that this leaves free.", "site": "O 8d, beside 3 Zn and 1 Sn", "point_group": "1", "keeps_the_site's_symmetry": true, "dopant's_move_ang": 0.38, "bonds_ang": ["Zn 2.346", "Zn 2.408", "Zn 2.489", "Sn 2.493"], "the_replaced_atom's_bonds_ang": ["Zn 1.973", "Sn 2.035", "Zn 2.049", "Zn 2.109"], "atoms_near_the_dopant_ang": ["Cl 0.000 0.000 0.000", "Zn -1.868 0.080 -1.417", "Zn 1.838 -1.550 0.132", "Zn 0.369 -0.143 2.457", "Sn 1.816 1.702 0.153", "O -1.229 -1.428 2.344", "O -1.264 1.444 2.317", "O -1.330 -1.574 -2.195", "O 0.388 -3.009 0.040", "O -3.029 0.078 0.171"]}, "lattice_strain": {"method": "r²SCAN in VASP 6.6.1 (our patched build): the doped cell's stress, less the undoped cell's and corrected for the plane waves' cutoff and the forces left on its atoms, over the host's stiffness. This is the strain that would free the cell, to first order, averaged over the dopant's orientations. It includes the free carriers' own effect. The bands below are at the undoped lattice, and the gap's further change is the undoped host's under this strain, in r²SCAN.", "known_error": "Against measured lattices, for 17 dopants in Si, Ge, diamond, GaAs, GaSb and two oxides, the median error in the strain over the dopants' density was 0.25 Å³, or 9%, with every sign right, which passed our check. In those oxides, Nb's in SrTiO₃ was 1% too large, and Sn's in In₂O₃ 37% too small. It has no layered host.", "mean_linear_strain_percent": 1.645, "by_axis_percent": {"across c": 1.692, "along c": 1.551}, "linear_strain_over_the_dopants'_density_ang3": 5.33, "gap's_further_change_eV": -0.201}, "bands": {"method": "Each method is a self-consistent run in VASP 6.6.1 (our patched build) on the structure above, with a Gaussian smearing of 0.08 eV and no spin–orbit coupling. Our own script unfolds its orbitals by projecting them on the host's Bloch states. A doped cell's band edge is where most of the weight of the host's edge state has gone, so the dopant's own states may lie in the gap beyond it. Where the dopant splits degenerate states, an edge or valley is the mean of those that fold onto one k-point of the cell. Changes are from the same cell with no dopant, and an edge's own shift is against the mean potential at the cores of the host's atoms beyond the dopant's neighbours. A share on an atom is that of the weight within all the atoms' spheres. Carriers count as free where over half of their orbital (or 35%, if that gives a whole number of them) lies on the host's few states nearest the edge, or nearly all on its nearest dozen, and the edge itself holds some. Two filled orbitals that share one such state evenly count as one. The plane waves reach 430 eV, with the PAW files Cl_GW, O_GW, Sn_d and Zn_GW. The undoped host's Fermi surface for that many carriers comes from fine k-meshes of its primitive cell, in the same method, at 0 K, and gives the rigid bands' values. The unfolded band's shift and slope at one pair of k-points then give the values with the dopant, and those with the same carriers in a uniform background in its place. Those points lie away from the array's Bragg planes, on HSE06's surface for the nearest of 0.5, 1, 2 or 3 carriers in the cell. An ordered array also slows an orbital just by mixing in the host's states that it folds nearby, as a random alloy wouldn't. So the slope is divided by that which the same mixture of up to 14 of the nearest would have in the rigid bands. The Fermi level and the edges keep the array's repulsion between those states, except among nearly level ones, whose mean is taken. The optical mass is ne²/ε₀ωp², with ωp unscreened, so a measured plasma edge lies lower by about √ε∞. It has no enhancement by phonons. None of these functionals has the carriers' dynamical screening, which narrows a real doped crystal's gap, and only the hybrid has part of their exchange. The absorption edge is the lowest vertical transition that the carriers don't block, whether or not it's allowed, with no excitons or band tails. The band that holds no carriers is taken to shift as its edge does.", "known_error": "The masses missed our check against measured plasma energies: for 10 pairs of host and dopant, HSE06's median error was 32%, and the meta-GGAs' 19 to 34%. In HSE06, Mo in In₂O₃ got no mass, and counts as a miss. P in Ge was within 1%, Sn in In₂O₃ about 10% too light, C in GaAs 45% too heavy, and Nb in SrTiO₃ 65% too light. Two labs' masses for Al in ZnO themselves differ by a factor of 1.8. The rise of the absorption edge, or of the Fermi level over the valence edge, missed our check: for 10 donors in oxides and GaN, HSE06's was always above the measured one, by a median of 0.24 eV, or 82%, and the meta-GGAs' by 0.23 to 0.29 eV. It had the right order in 39 of the 41 pairs of one lab's samples that differ by over 0.05 eV. The gap's narrowing by carriers missed our check: for Si in β-Ga₂O₃ and Zn in GaAs, HSE06 gave only about 12% of that inferred from measurements, and the meta-GGAs about 5%. In our tests on F in ZnO and Al in Si, a cutoff of 620 eV with finer grids moved the meta-GGAs' change of gap, Fermi level and mass by at most 1%. For Al in 54 atoms of Si, a finer k-mesh moved HSE06's by 3%, 1% and under 1%. The array's shape matters. For 147 dopants in two shapes of cell, scaled to one concentration, r²SCAN's change of gap differed by a median of 0.012 eV (28% of it), and for one in ten by over 0.04 eV, or more than its own size. Between two shapes of cell, for 120 donors and acceptors in r²SCAN, the dopant's effect on the Fermi level differed by a median of 0.006 eV (2% of its depth), and for one in ten by over 0.04 eV (9%). Its effect on the mass differed by under 4% of the mass for nine in ten. ", "HSE06, a screened hybrid": {"k_mesh": "3×3×3, through Γ", "spin": "It was run without spin.", "outcome": "Each dopant gives 1 free electron to the host's conduction band, or 3.1×10²¹ cm⁻³.", "undoped_gap_eV": 3.228, "gap_change_eV": -0.215, "conduction_edge": {"shift_eV": -0.3, "weight_kept_percent": 95, "on_the_dopant_percent": 2.7}, "valence_edge": {"shift_eV": -0.085, "weight_kept_percent": 86, "on_the_dopant_percent": 2.4, "split_between": [{"shift_eV": -0.235, "weight_percent": 18}, {"shift_eV": -0.148, "weight_percent": 7}, {"shift_eV": -0.082, "weight_percent": 28}, {"shift_eV": 0.045, "weight_percent": 29}]}, "free_electrons": {"with_the_dopant": {"fermi_level_above_the_conduction_edge_eV": 1.973, "fermi_level_above_the_valence_edge_eV": 4.985, "absorption_edge's_rise_eV": 1.754, "optical_mass_in_electron_masses": 0.563, "unscreened_plasma_energy_eV": 2.75}, "undoped_in_a_uniform_background": {"gap_change_eV": -0.291, "fermi_level_above_the_conduction_edge_eV": 2.056, "absorption_edge's_rise_eV": 1.761, "optical_mass_in_electron_masses": 0.533, "unscreened_plasma_energy_eV": 2.83}, "undoped_with_rigid_bands": {"fermi_level_above_the_conduction_edge_eV": 1.938, "absorption_edge's_rise_eV": 1.935, "optical_mass_in_electron_masses": 0.56, "optical_mass_by_axis": {"across c": 0.571, "along c": 0.54}, "unscreened_plasma_energy_eV": 2.76, "states_at_the_fermi_level_per_eV_cm3": 3.4e+21}}, "band_at_the_fermi_surface": {"slope_over_the_undoped_band's": 0.99, "with_only_the_seven_nearest_put_down_to_the_array": 0.99, "with_the_array's_own_slowing": 0.96, "weight_kept_percent": 89, "on_the_dopant_percent": 3.8, "mostly_in_its_shell": "p", "on_the_replaced_atom_when_undoped_percent": 3.4}}, "r²SCAN, a meta-GGA": {"k_mesh": "6×6×6, shifted off Γ", "spin": "It was run without spin.", "outcome": "Each dopant gives 1 free electron to the host's conduction band, or 3.1×10²¹ cm⁻³.", "undoped_gap_eV": 2.006, "gap_change_eV": 0.047, "conduction_edge": {"shift_eV": -0.045, "weight_kept_percent": 95, "on_the_dopant_percent": 2.7}, "valence_edge": {"shift_eV": -0.092, "weight_kept_percent": 85, "on_the_dopant_percent": 1.4, "split_between": [{"shift_eV": -0.242, "weight_percent": 15}, {"shift_eV": -0.164, "weight_percent": 8}, {"shift_eV": -0.105, "weight_percent": 28}, {"shift_eV": 0.049, "weight_percent": 30}]}, "free_electrons": {"with_the_dopant": {"fermi_level_above_the_conduction_edge_eV": 1.852, "fermi_level_above_the_valence_edge_eV": 3.905, "absorption_edge's_rise_eV": 1.891, "optical_mass_in_electron_masses": 0.615, "unscreened_plasma_energy_eV": 2.63}, "undoped_in_a_uniform_background": {"gap_change_eV": -0.042, "fermi_level_above_the_conduction_edge_eV": 1.935, "absorption_edge's_rise_eV": 1.885, "optical_mass_in_electron_masses": 0.578, "unscreened_plasma_energy_eV": 2.71}, "undoped_with_rigid_bands": {"fermi_level_above_the_conduction_edge_eV": 1.912, "absorption_edge's_rise_eV": 1.904, "optical_mass_in_electron_masses": 0.584, "optical_mass_by_axis": {"across c": 0.594, "along c": 0.564}, "unscreened_plasma_energy_eV": 2.7, "states_at_the_fermi_level_per_eV_cm3": 3.6e+21}, "rigid_bands'_change_with_spin_orbit_coupling": {"fermi_level's_depth_eV": -0.001, "optical_mass_percent": 0}}, "band_at_the_fermi_surface": {"slope_over_the_undoped_band's": 0.95, "with_only_the_seven_nearest_put_down_to_the_array": 0.95, "with_the_array's_own_slowing": 0.92, "weight_kept_percent": 89, "on_the_dopant_percent": 3.8, "mostly_in_its_shell": "p", "on_the_replaced_atom_when_undoped_percent": 3.6}}, "TASK, a meta-GGA made for band gaps": {"k_mesh": "6×6×6, shifted off Γ", "spin": "It was run without spin.", "outcome": "Each dopant gives 1 free electron to the host's conduction band, or 3.1×10²¹ cm⁻³.", "undoped_gap_eV": 2.893, "gap_change_eV": -0.043, "conduction_edge": {"shift_eV": -0.141, "weight_kept_percent": 94, "on_the_dopant_percent": 2.6}, "valence_edge": {"shift_eV": -0.098, "weight_kept_percent": 85, "on_the_dopant_percent": 1.1, "split_between": [{"shift_eV": -0.316, "weight_percent": 8}, {"shift_eV": -0.241, "weight_percent": 12}, {"shift_eV": -0.17, "weight_percent": 7}, {"shift_eV": -0.109, "weight_percent": 27}, {"shift_eV": 0.038, "weight_percent": 31}]}, "free_electrons": {"with_the_dopant": {"fermi_level_above_the_conduction_edge_eV": 1.737, "fermi_level_above_the_valence_edge_eV": 4.587, "absorption_edge's_rise_eV": 1.683, "optical_mass_in_electron_masses": 0.646, "unscreened_plasma_energy_eV": 2.57}, "undoped_in_a_uniform_background": {"gap_change_eV": -0.104, "fermi_level_above_the_conduction_edge_eV": 1.843, "absorption_edge's_rise_eV": 1.728, "optical_mass_in_electron_masses": 0.598, "unscreened_plasma_energy_eV": 2.67}, "undoped_with_rigid_bands": {"fermi_level_above_the_conduction_edge_eV": 1.801, "absorption_edge's_rise_eV": 1.791, "optical_mass_in_electron_masses": 0.612, "optical_mass_by_axis": {"across c": 0.628, "along c": 0.583}, "unscreened_plasma_energy_eV": 2.64, "states_at_the_fermi_level_per_eV_cm3": 3.8e+21}}, "band_at_the_fermi_surface": {"slope_over_the_undoped_band's": 0.95, "with_only_the_seven_nearest_put_down_to_the_array": 0.95, "with_the_array's_own_slowing": 0.9, "weight_kept_percent": 87, "on_the_dopant_percent": 4.0, "mostly_in_its_shell": "p", "on_the_replaced_atom_when_undoped_percent": 3.4}}, "LAK, a meta-GGA made for gaps and bonding": {"k_mesh": "6×6×6, shifted off Γ", "spin": "It was run without spin.", "outcome": "Each dopant gives 1 free electron to the host's conduction band, or 3.1×10²¹ cm⁻³.", "undoped_gap_eV": 2.266, "gap_change_eV": 0.073, "conduction_edge": {"shift_eV": -0.019, "weight_kept_percent": 95, "on_the_dopant_percent": 2.5}, "valence_edge": {"shift_eV": -0.092, "weight_kept_percent": 84, "on_the_dopant_percent": 1.1, "split_between": [{"shift_eV": -0.241, "weight_percent": 11}, {"shift_eV": -0.165, "weight_percent": 10}, {"shift_eV": -0.111, "weight_percent": 27}, {"shift_eV": 0.051, "weight_percent": 30}]}, "free_electrons": {"with_the_dopant": {"fermi_level_above_the_conduction_edge_eV": 1.833, "fermi_level_above_the_valence_edge_eV": 4.171, "absorption_edge's_rise_eV": 1.9, "optical_mass_in_electron_masses": 0.601, "unscreened_plasma_energy_eV": 2.66}, "undoped_in_a_uniform_background": {"gap_change_eV": -0.02, "fermi_level_above_the_conduction_edge_eV": 1.916, "absorption_edge's_rise_eV": 1.891, "optical_mass_in_electron_masses": 0.564, "unscreened_plasma_energy_eV": 2.75}, "undoped_with_rigid_bands": {"fermi_level_above_the_conduction_edge_eV": 1.902, "absorption_edge's_rise_eV": 1.896, "optical_mass_in_electron_masses": 0.568, "optical_mass_by_axis": {"across c": 0.577, "along c": 0.55}, "unscreened_plasma_energy_eV": 2.74, "states_at_the_fermi_level_per_eV_cm3": 3.5e+21}}, "band_at_the_fermi_surface": {"slope_over_the_undoped_band's": 0.94, "with_only_the_seven_nearest_put_down_to_the_array": 0.94, "with_the_array's_own_slowing": 0.92, "weight_kept_percent": 90, "on_the_dopant_percent": 3.6, "mostly_in_its_shell": "p", "on_the_replaced_atom_when_undoped_percent": 3.4}}, "agreement": "The methods agree on the number of free carriers. At the undoped lattice the gap narrows in HSE06 and TASK, and widens in r²SCAN and LAK. Against the rigid bands', the optical mass changes by no more than 8% in HSE06, r²SCAN, TASK and LAK."}, "run_times": ["PBEsol relaxation of a doped cell in VASP, 12 runs (56 atoms): 266 to 579 s each on 8 vCPUs (AMD EPYC, Intel Xeon).", "r²SCAN relaxation of a doped cell in VASP, 3 runs (56 atoms): 1,098 to 2,031 s each on 32 vCPUs (AMD EPYC, Intel Xeon).", "r²SCAN relaxation of a doped cell in VASP (28 atoms): 1,205 s on 16 vCPUs (AMD EPYC).", "r²SCAN bands of the doped cell in VASP (28 atoms): 909 s on 32 vCPUs (AMD EPYC).", "r²SCAN stress of the doped cell in VASP (28 atoms): 797 s on 32 vCPUs (AMD EPYC).", "r²SCAN stress of the undoped cell in VASP (28 atoms): 260 s on 16 vCPUs (Intel Xeon).", "r²SCAN bands of the undoped cell in VASP (28 atoms): 406 s on 16 vCPUs (AMD EPYC).", "r²SCAN bands of the undoped cell with carriers in a uniform background in VASP (28 atoms): 432 s on 16 vCPUs (AMD EPYC).", "TASK bands of the doped cell in VASP (28 atoms): 1,565 s on 32 vCPUs (AMD EPYC).", "TASK bands of the undoped cell in VASP (28 atoms): 573 s on 16 vCPUs (Intel Xeon).", "TASK bands of the undoped cell with carriers in a uniform background in VASP (28 atoms): 384 s on 16 vCPUs (Intel Xeon).", "LAK bands of the doped cell in VASP (28 atoms): 811 s on 32 vCPUs (AMD EPYC).", "LAK bands of the undoped cell in VASP (28 atoms): 308 s on 16 vCPUs (Intel Xeon).", "LAK bands of the undoped cell with carriers in a uniform background in VASP (28 atoms): 329 s on 16 vCPUs (AMD EPYC).", "HSE06 bands of the doped cell in VASP (28 atoms): 5,559 s on 32 vCPUs (AMD EPYC).", "HSE06 bands of the undoped cell in VASP (28 atoms): 2,607 s on 32 vCPUs (AMD EPYC).", "HSE06 bands of the undoped cell with carriers in a uniform background in VASP (28 atoms): 3,022 s on 32 vCPUs (AMD EPYC)."]}